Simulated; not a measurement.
{"formula": "La2U2S9", "space_group": "Pmma", "property": "electric field gradients and quadrupole couplings", "method": {"name": "r²SCAN", "program": "dft", "known_error": "In our tests on 74 crystals, none a known magnet or with a U, 83 quadrupole couplings lay typically 10% from the measured ones, but small ones can be far off, and in four salts with nearly degenerate d orbitals Fe's Mössbauer splittings were mostly 1.6 to 3 times too large."}, "notes": ["The gradients are for atoms at rest. Vzz is the tensor's principal value of largest size. A coupling is the size of eQVzz/h, for the isotope's tabulated quadrupole moment Q (Stone, IAEA, INDC(NDS)-0833, 2021). A site's number counts its element's sites in the structure's order.", "Spin–orbit coupling is left out, which can move the gradients at and beside U. In our tests it moved some heavy elements' by next to nothing, and Bi's in Bi₂Se₃ by over half.", "The gradients are those of the magnetic state, whose order, uneven filling of the orbitals or slight distortion can give a site a gradient or an asymmetry that the structure's symmetry forbids. Where it makes a site's atoms differ, the largest is given. An NQR line leaves out the hyperfine field of that order, which would split it.", "The remaining notes are on the crystal's structure and ground state.", "A partly filled 5f shell has several states in r²SCAN, and a calculation can end in one that is up to 0.1 eV per atom above the lowest, with another gap and another ranking of the magnetic orders.", "The ground state's moments on uranium are the spins alone, without the orbital moments that spin–orbit coupling brings. The real moments on uranium, and their order, may be quite different, or they may vanish.", "r²SCAN puts the filled 5f levels of uranium too high and the empty ones too low, which can close a gap, and then makes its magnetic order unreliable.", "r²SCAN can give a metal moments that are too large, or that the real one lacks, and can choose the wrong order."], "caution": "Some of these results are doubtful; see the notes after them.", "structure": {"cell": {"a": 10.345, "b": 5.297, "c": 10.21}, "sites": [["La", "2e", 0.25, 0, 0.0643], ["La", "2e", 0.25, 0, 0.5176], ["U", "4j", 0.0085, 0.5, 0.7516], ["S", "2f", 0.25, 0.5, 0.1855], ["S", "4g", 0, 0.2572, 0], ["S", "4i", 0.0535, 0, 0.3053], ["S", "4j", 0.1209, 0.5, 0.4988], ["S", "4k", 0.25, 0.2497, 0.7823]], "relaxed_in": "r²SCAN", "starting_structure": "a guess, made by putting other elements into another crystal's structure, and relaxing or resizing it with learned potentials"}, "values": {"sites": {"La1": {"Vzz_1e21_V_per_m2": 8.13, "asymmetry": 0.13, "Vzz_axis": "along c", "isotope": "139La", "quadrupole_coupling_size_MHz": 40.5, "highest_NQR_line_MHz": 8.67}, "La2": {"Vzz_1e21_V_per_m2": 8.46, "asymmetry": 0.89, "Vzz_axis": "along a", "isotope": "139La", "quadrupole_coupling_size_MHz": 42.1, "highest_NQR_line_MHz": 8.25}, "U": {"Vzz_1e21_V_per_m2": null}, "S1": {"Vzz_1e21_V_per_m2": -1.92, "asymmetry": 0.19, "isotope": "33S", "quadrupole_coupling_size_MHz": 3.22, "highest_NQR_line_MHz": 1.62}, "S2": {"Vzz_1e21_V_per_m2": 16.6, "asymmetry": 0.22, "isotope": "33S", "quadrupole_coupling_size_MHz": 27.9, "highest_NQR_line_MHz": 14.1}, "S3": {"Vzz_1e21_V_per_m2": -2.23, "asymmetry": 0.77, "isotope": "33S", "quadrupole_coupling_size_MHz": 3.75, "highest_NQR_line_MHz": 2.05}, "S4": {"Vzz_1e21_V_per_m2": 17.1, "asymmetry": 0.16, "isotope": "33S", "quadrupole_coupling_size_MHz": 28.6, "highest_NQR_line_MHz": 14.4}, "S5": {"Vzz_1e21_V_per_m2": 16.9, "asymmetry": 0.05, "isotope": "33S", "quadrupole_coupling_size_MHz": 28.3, "highest_NQR_line_MHz": 14.2}}}, "ground_state": {"method": "r²SCAN", "program": "dft", "energy_above_hull_meV_per_atom": 50, "magnetic_order": "ferromagnetic"}, "notes_on_the_results": {"notes": ["In 10²¹ V/m², Vzz comes out as +13.0 (asymmetry 0.55) at U. That isn't given as a value, since the f shell may be partly filled, and this calculation can't be relied on for which of its orbitals are filled.", "At S1, S2, S3, S4 and S5, a coarser mesh of k-points may change the gradient by up to a quarter, or by 0.04 × 10²¹ V/m² where it is small.", "Where the asymmetry is near 1, Vzz's sign and axis say little.", "The remaining notes are on the crystal's structure and ground state.", "Spin–orbit coupling takes the ground state's density of states at the Fermi level from 0.23 to 0.29 per eV per atom."]}, "run_times": {"this_property": ["r²SCAN single point with electric field gradients, 2 runs (26 atoms, spin-polarised): 7.0 min (192 k-points) and 11 min (90 k-points) on 16 vCPUs (Intel Xeon)."]}}